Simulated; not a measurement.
{"formula": "SnSO4", "space_group": "P-1", "property": "Mössbauer parameters", "of": {"nucleus": "119Sn"}, "method": {"name": "r²SCAN+rVV10", "program": "dft", "known_error": "In our tests its isomer shifts missed 27 measured ones by 0.12 mm/s on average, and its splittings were typically a quarter off, and too large for tin(II)."}, "notes": ["The parameters are for atoms at rest. Velocities are for the γ ray of 23.87 keV. The splitting has the sign of eQVzz, for the excited level's tabulated quadrupole moment Q of −132 mb (Stone, IAEA, INDC(NDS)-0833, 2021).", "The isomer shift is against CaSnO₃ or SnO₂, from the density at the nucleus by a straight line that is fitted to the measured shifts of 27 sites. How well it ranks similar crystals hasn't been tested.", "Spin–orbit coupling is left out, which can move the gradients at and beside Sn. In our tests it moved some heavy elements' by next to nothing, and Bi's in Bi₂Se₃ by over half.", "The remaining notes are on the crystal's structure and ground state.", "The gap in r²SCAN+rVV10 is typically 20 to 30% too narrow, by our tests."], "values": {"sites": {"Sn": {"isomer_shift_mm_per_s": 3.83, "quadrupole_splitting_mm_per_s": 1.37, "Vzz_1e21_V_per_m2": -16.4, "asymmetry": 0.15, "Vzz_axis": "at 46° to its shortest bond (to O)"}}}, "structure": {"cell": {"a": 4.79, "b": 4.966, "c": 7.246, "alpha": 96.71, "beta": 100.67, "gamma": 88.03}, "sites": [["Sn", "2i", 0.2298, 0.6949, 0.6991], ["S", "2i", 0.257, 0.8122, 0.191], ["O", "2i", 0.0346, 0.1766, 0.7708], ["O", "2i", 0.2642, 0.6764, 0.9999], ["O", "2i", 0.359, 0.0962, 0.2096], ["O", "2i", 0.4431, 0.6576, 0.3305]], "relaxed_in": "r²SCAN+rVV10", "starting_structure": "a calculated one from the Materials Project"}, "ground_state": {"method": "r²SCAN+rVV10", "program": "dft", "energy_above_hull_meV_per_atom": 72, "magnetic_order": "none"}, "notes_on_the_results": {"notes": ["By Löwdin's projections, Sn's valence shell holds 1.81 s and 1.16 p electrons, of which the p orbital along the axis of Vzz holds 0.51 electrons, and the two across it 0.33 each on average. These counts move charge from anions to cations, so they compare only between sites with like neighbours, and to about 0.03 electron. In our tests an imbalance of under 0.2 electron followed the gradient poorly. In a few test crystals an s electron was worth about +3.6 mm/s of shift, and a p electron −0.4.", "The remaining notes are on the crystal's structure and ground state.", "The crystal's relaxation began in space group P-1 with 24 atoms in the primitive cell, and ended within 0.03 Å of a smaller cell in that group.", "Another structure of this formula, a measured one (COD 2106908) in space group Pnma, lies 18 meV per atom below the crystal."]}, "run_times": {"this_property": ["r²SCAN+rVV10 single point with electric field gradients (12 atoms, 240 k-points): 8 s on 16 vCPUs (AMD EPYC).", "r²SCAN+rVV10 single point (12 atoms, 240 k-points): 7 s on 16 vCPUs (AMD EPYC).", "Together these used 4.0 vCPU-minutes."]}}